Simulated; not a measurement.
{"formula": "Nd2CuO4", "space_group": "I4/mmm", "property": "the optical frequencies, with the atoms that move in each", "method": {"name": "lattice dynamics at Γ, starting from the crystal as relaxed in r²SCAN0", "program": "our DFT code", "run_in": "r²SCAN0", "as_run": ["Our DFT code calculated the vibrations at Γ from displacements in r²SCAN0, for the relaxed crystal, in its magnetic order and averaged over that order's domains. The force constants come from a coarser k-mesh than usual, on which soft polar vibrations come out too soft."], "in_general": "The harmonic frequencies at the zone centre of the primitive cell are calculated in the ground state's own method and magnetic order, for a metal or an insulator. They leave out the longitudinal shift, anharmonicity and the rest of the zone, so they can't show that a crystal is stable. Against 15 or more crystals' measurements, r²SCAN's and HSE06's highest frequency was typically 2 or 3% off, more if soft. Our DFT code gives the force constants, or VASP the forces on displaced atoms, from which our own scripts take them. The scripts impose the crystal's symmetry and the acoustic sum rule, and find the modes.", "caveats": ["Our PAW files hold the 4f electrons of Nd in the core, as those of a trivalent ion, so its 4f moments and levels are left out unless a method treats that shell by name."]}, "structure": {"cell": {"a": 3.938, "c": 12.184}, "sites": [["Nd", "4e", 0, 0, 0.3514], ["Cu", "2a", 0, 0, 0], ["O", "4c", 0, 0.5, 0], ["O", "4d", 0, 0.5, 0.25]], "relaxed_in": "r²SCAN0", "starting_structure": "a measured one from the Crystallography Open Database"}, "values": {"lowest_optical_vibration_at_Γ_in_cm⁻¹": 130, "highest_vibration_at_Γ_without_the_longitudinal_shift_in_cm⁻¹": 536}, "notes_on_the_results": {"notes": ["Our DFT code calculated the vibrations at Γ from displacements in r²SCAN0, for the relaxed crystal, in its magnetic order and averaged over that order's domains. The force constants come from a coarser k-mesh than usual, on which soft polar vibrations come out too soft.", "Optical vibrations at Γ in cm⁻¹, each with the element that has the largest share of its kinetic energy: 130 (×2, 99% Nd), 130 (×2, 53% Cu), 144 (73% Cu), 238 (100% Nd), 287 (100% O), 288 (82% O), 313 (×2, 80% O), 355 (100% O), 374 (×2, 87% O), 514 (×2, 92% O), 525 (×2, 99% O), 536 (97% O). In a polar crystal these are the transverse frequencies.", "Each element's frequency in cm⁻¹, if one of its atoms moved in every primitive cell, all in step, with the other atoms held, as a root mean square over sites and directions: Nd 154, Cu 215 and O 408. That leaves out the forces between an atom and its own copies, the nearest 3.9 Å away, so an atom that moved alone could be far faster. The root mean square of all the frequencies at Γ, with the three acoustic ones as zero, is 329 cm⁻¹."]}, "run_times": {"this_calculation": ["Our DFT code, r²SCAN0 finite-difference Γ-point phonons with their ground state (14 atoms, 3×3×3 k-mesh, spin-polarised): 29 min on 16 vCPUs (Intel Xeon)."]}}